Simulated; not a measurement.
{"formula": "WFe2", "space_group": "P6_3/mmc", "property": "dilute substitutional solute", "of": {"solute": "Nb"}, "method": {"name": "r²SCAN supercell, relaxed in a fixed cell and corrected for its strain", "program": "dft", "known_error": "In pure non-magnetic metals, plain r²SCAN missed 22 measured heats of solution by 0.13 eV on average and up to 0.5, 32 changes of volume by 0.6 Å³ and up to 3.8, with transition metals' the worst, and 18 bindings with a vacancy by 0.07 eV and up to 0.2, and all three heats at saturation were 0.3 to 0.7 eV too high; no compound was checked; no magnet was checked in this functional."}, "notes": ["One atom of Nb took the place of one of W or Fe in a ferromagnetic supercell of 96 atoms that repeats every 9.6 Å, and the atoms were relaxed in the fixed cell. Each of three unlike sites was calculated.", "An element's sites are numbered in the order in which the structure lists them.", "The values leave out spin–orbit coupling.", "The remaining notes are on the crystal's structure and ground state.", "r²SCAN puts the magnetic metals Cr, Fe and Co too low in energy beside many of their compounds, so one that has been made can seem unstable, most of all where that element is among its competing phases.", "r²SCAN can give a metal moments that are too large, or that the real one lacks, and can choose the wrong order."], "values": {"replaces": "W", "heat_of_solution_from_its_element_eV": -0.48, "chemical_potential_of_the_replaced_atom_for_that_heat_from_its_element_eV": 0.0, "heat_of_solution_at_saturation_eV": -0.18, "change_of_volume_Å3_per_solute_atom": 2.8}, "structure": {"cell": {"a": 4.785, "c": 7.806}, "sites": [["W", "4f", "1/3", "2/3", 0.06], ["Fe", "2a", 0, 0, 0], ["Fe", "6h", 0.8301, 0.6602, 0.25]], "relaxed_in": "r²SCAN", "starting_structure": "a calculated one from the Materials Project"}, "ground_state": {"method": "r²SCAN", "program": "dft", "energy_above_hull_meV_per_atom": 133, "magnetic_order": "ferromagnetic"}, "notes_on_the_results": {"notes": ["Its heat of solution on W is −0.48 eV, counted from bcc Nb (space group Im-3m), so dissolving it gives off heat. By these energies the host lies above a mixture of other phases, and so can't grow in equilibrium. The conditions that those would set stand in for its growth, with a chemical potential, counted from the element at 0 K, of 0.00 eV for W. The heat would be 0.84 eV on Fe2 and 1.06 eV on Fe1. At saturation the heat on W is −0.18 eV, with chemical potentials, counted from the elements at 0 K, of −0.30 eV for Nb and 0.00 eV for W, in equilibrium with elemental W and solid NbW₅ from Alexandria. That heat depends on how stable solid NbW₅ really is, for which only a predicted structure was used. With little or no cost even then, it may dissolve far beyond the dilute limit, or form a compound that isn't listed. The host lies 133 meV per atom above its competing phases of other formulas, and is taken as level with them for the chemical potentials, which is a convention: setting them by the host and some of those phases could move a heat by many times that much.", "With the Nb on W, relaxing moves the nearest atoms: 12 Fe by 0.01 Å outwards; 4 W by 0.04 Å outwards. The Nb stays on the site, and as nearest neighbours has 12 Fe at 2.79 to 2.82 Å and 4 W at 2.96 to 3.01 Å. By the cell's stress and the host's bulk modulus, each atom of Nb would swell the crystal by 2.8 Å³, or 22% of a mean atom's volume. The Nb has next to no moment. It changes the crystal's net moment by −0.37 μB.", "On Fe2 the Nb would change the volume by +6.9 Å³, has a moment of 0.33 μB against the host's, and has 6 Fe at 2.40 to 2.49 Å and 6 W at 2.85 to 2.88 Å. On Fe1 it would change the volume by +6.1 Å³, has a moment of 0.39 μB against the host's, and has 6 Fe at 2.47 Å and 6 W at 2.86 Å.", "No site between the atoms was calculated. Each cell was relaxed again after the Nb had been pushed 0.3 Å off its place, so that no symmetry could hold it. That gained no more than 0.02 eV. A lower form may still have been missed. Zero-point motion and the entropy of vibrations are left out."]}, "run_times": {"this_property": ["Choice of a supercell: 2 s on 16 vCPUs (AMD EPYC).", "r²SCAN single point (12 atoms, 1,152 k-points, spin-polarised): 43 s on 4 vCPUs (Intel Xeon 6975P-C).", "r²SCAN single point, 11 runs (spin-polarised): from 16 s (12 atoms, 1,152 k-points) to 13 min (96 atoms, 144 k-points) on 16 vCPUs (AMD EPYC), summing to 41 min.", "r²SCAN relaxation in a fixed cell, 9 runs (96 atoms, 18 k-points, spin-polarised): from 90 s (4 steps) to 8.1 min (5 steps) on 16 vCPUs (AMD EPYC), summing to 37 min.", "Together these used 21 vCPU-hours.", "Its runs, timed or not, include those on the perfect crystal, but not any shared ones behind its elements' energies and its competing phases."]}}